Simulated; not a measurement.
{"formula": "LiAg3TiSe4", "space_group": "P-43m", "property": "band gap", "method": {"name": "HSE06, without phonons or spin–orbit coupling, but for the values that name the coupling", "program": "dft", "known_error": "In our tests on nine compounds of Cu with an early transition metal, HSE06 was usually too wide, by 0.3 eV on average, and in two such oxides of Ag it was within 0.25."}, "notes": ["HSE06's band edges were sought on its k-mesh, at points where the ground state's bands lie at or near their edges, and where its own levels pointed to a narrower gap. So a place that symmetry doesn't fix is usually taken from those bands, and is only rough.", "Coordinates of k are in the reciprocal axes of the conventional cell."], "structure": {"cell": {"a": 6.077}, "sites": [["Li", "1a", 0, 0, 0], ["Ag", "3c", 0, 0.5, 0.5], ["Ti", "1b", 0.5, 0.5, 0.5], ["Se", "4e", 0.2645, 0.2645, 0.2645]], "relaxed_in": "r²SCAN+rVV10", "starting_structure": "a calculated one, made by putting other elements into a structure from the Materials Project or the Crystallography Open Database and relaxing it with the learned potential PET-OMat"}, "values": {"band_gap_eV": 2.11, "gap_type": "indirect", "valence_top_at": "R", "conduction_bottom_at": "X", "least_direct_gap_eV": 2.48, "least_direct_gap_at": "near k = (0.5, 0.5, 0.31)", "band_gap_with_spin_orbit_eV": 2.09}, "ground_state": {"method": "r²SCAN+rVV10", "program": "dft", "energy_above_hull_meV_per_atom": 59, "band_gap_eV": 1.43, "magnetic_order": "none"}, "notes_on_the_results": {"notes": ["The gap with spin–orbit coupling is HSE06's, less the 0.02 eV that the coupling takes from the gap in r²SCAN on this structure."]}, "run_times": {"this_property": ["HSE06 single point with band energies (9 atoms, 5×5×5 k-mesh, bands at 5 k-points): 79 s on 16 vCPUs (Intel Xeon).", "r²SCAN single point, 2 runs (9 atoms): 8 s (54 k-points) and 11 s (256 k-points) on 4 vCPUs (Intel Xeon).", "r²SCAN single point with band energies, 2 runs (9 atoms, 54 k-points): 9 s (bands at 19 k-points) and 9 s (bands at 13 k-points) on 4 vCPUs (Intel Xeon).", "r²SCAN+SOC single point with band energies (9 atoms, 54 k-points, with a search for the band edges over many further k-points): 16 s on 16 vCPUs (AMD EPYC).", "Together these used 28 vCPU-minutes.", "Of these, the runs added for a study of the band edges with spin–orbit coupling (methods run: r²SCAN, r²SCAN+SOC) used 6.7 vCPU-minutes.", "A calculation may also rest on runs that weren't added for it."]}}